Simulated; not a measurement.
{"fragment": "Cl2", "formula": "Cl2", "face": "RhAl(110)", "about": "Part of a network of reactions for the thermal atomic layer deposition of RhAl on itself. The slab was cut from the crystal at rev-vdW-DF2's lattice (a = 2.990 Å), and is 6.4 Å thick, with its lowest 50% of atoms held and Al and Rh outermost. In rev-vdW-DF2 it had the lowest surface energy of 8 endings of 5 low-index faces that aren't polar, each in its smallest cell, at chemical potentials midway between those of the film's equilibria with its two neighbouring solids. In rev-vdW-DF2's tests of this slab with Cl, CO and an adatom, a finer k-mesh than the energies' moved an energy of adsorption by up to 0.04 eV (2.3%), a wider cell (where the site was the same) by 0.009 eV (0.5%), and more held layers by 0.06 eV (3.7%), where the percentages are of those energies' mean size.", "method": "Plane-wave PAW DFT. rev-vdW-DF2 made the structures and vibrations, from starts that learned potentials proposed, and r²SCAN+rVV10, optB88-vdW and RPBE are single points on those structures. optB88-vdW is close kin to rev-vdW-DF2, so their agreement shows little, and RPBE has no dispersion, so it binds large fragments too weakly. A star marks what is adsorbed. Each fragment is alone in its cell on a clean face, where a film that grows is crowded and rough. Energies are electronic, with no zero-point energy unless they say so. The slab is Al32Rh32, with its lowest 32 atoms held, in a cell of 1.01 nm² by 22.5 Å, with a dipole correction. Its k-mesh is 2×2 shifted for structures and 3×3 for energies, which are extrapolated from a Gaussian smearing of 0.2 eV. Each energy had a search for lower electronic states. rev-vdW-DF2's also tested for a magnet, and the other methods have spin only where it found one. Free molecules and solids were relaxed in rev-vdW-DF2 too, in cells and meshes of their own, and each method has one cutoff for them and the slab. Atoms count as bonded within 1.22 times the sum of their covalent radii plus 0.1 Å, and hollows of different stacking aren't told apart. Wavenumbers are with the slab held still, so by the reduced mass the stretch of a bond to one of its atoms is too low, by up to about half where that atom is much the lighter.", "search": "The learned potential PET-MAD relaxed 40 starts, which were made by docking it at random sites. Another learned potential relaxed 48 more starts. DFT relaxed 3 of the proposed structures.", "known_errors": ["Against 9 binding energies of H, O and small molecules on Ru, Rh and Ir, derived from measurements, the mean absolute error was 0.33 eV (29% of the mean size) in rev-vdW-DF2, 0.49 (43%) in r²SCAN+rVV10, 0.33 (29%) in optB88-vdW and 0.29 (25%) in RPBE. In rev-vdW-DF2, all of them were too strong. RPBE's error is mostly that of NH₃ and two alkanes, which it binds too weakly or not at all. In rev-vdW-DF2, 7 differences between them of over 0.2 eV (0.61 on average) were 25% off, and 100% had the right sign. So rev-vdW-DF2 missed our pass mark (0.2 eV and 25%, with differences under 50% off and 85% right in sign). Trends between faces are barely tested. No measured case had a halogen, a precursor or a large ligand, or was on Mo or a compound.", "A random 75 early fragments were searched again, about three times as hard and from another seed. In rev-vdW-DF2 that found a state over 0.1 eV lower (3% of a mean formation energy) in 6 of them, by at most 0.8 eV. The larger ones among them had had about 50 to 65 starts on PET-MAD, where later ones have 112."], "first_starts_that_became_something_else_on_PET-MAD": {"2 Cl*": 40}, "outcome": "No minimum was found in which it stays whole. In rev-vdW-DF2 the lowest of its starts relaxed to 2 Cl*.", "run_times": ["a search for a fragment's poses with the learned potential PET-MAD (66 atoms): 69 s on 16 vCPUs (AMD EPYC).", "relaxations with a learned potential, and not DFT (66 atoms): 9 s on one shared H100.", "rev-vdW-DF2 relaxation of a slab, 4 runs (64 to 66 atoms): 21 to 98 s each on 16 vCPUs (AMD EPYC, Intel Xeon).", "rev-vdW-DF2 single point on a slab, with a search for lower electronic states, 2 runs (64 atoms): 12 to 139 s each on 16 vCPUs (AMD EPYC).", "r²SCAN+rVV10 single point on a slab, with a search for lower electronic states (64 atoms): 55 s on 16 vCPUs (AMD EPYC).", "optB88-vdW single point on a slab, with a search for lower electronic states (64 atoms): 19 s on 16 vCPUs (AMD EPYC).", "RPBE single point on a slab, with a search for lower electronic states (64 atoms): 16 s on 16 vCPUs (AMD EPYC)."]}